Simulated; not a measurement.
{"formula": "NH4BeF3", "space_group": "P2_1/c", "property": "Pockels effect", "method": {"name": "the symmetry of the structure as r²SCAN+rVV10 relaxed it, within 0.03 Å", "program": "dft", "known_error": "It is exact for that structure, but the relaxation can lose a weak distortion, and can't find one that the starting structure's symmetry forbids."}, "notes": ["The remaining notes are on the crystal's structure and ground state.", "The gap in r²SCAN+rVV10 is typically 20 to 30% too narrow, by our tests."], "structure": {"cell": {"a": 5.699, "b": 4.561, "c": 13.392, "beta": 114.58}, "sites": [["N", "4e", 0.1692, 0.2243, 0.3993], ["H", "4e", 0.0571, 0.0397, 0.3885], ["H", "4e", 0.0606, 0.0874, 0.8867], ["H", "4e", 0.2574, 0.2183, 0.347], ["H", "4e", 0.3141, 0.2279, 0.4782], ["Be", "4e", 0.4162, 0.1569, 0.1787], ["F", "4e", 0.1277, 0.2213, 0.1298], ["F", "4e", 0.4507, 0.738, 0.3934], ["F", "4e", 0.4539, 0.6848, 0.7056]], "relaxed_in": "r²SCAN+rVV10", "starting_structure": "a measured one from the Crystallography Open Database"}, "values": {"largest_r_pm_per_V": 0.0, "largest_n3r_pm_per_V": 0.0, "largest_n3r_over_the_permittivity_along_the_field_pm_per_V": 0.0}, "ground_state": {"method": "r²SCAN+rVV10", "program": "dft", "energy_above_hull_meV_per_atom": 0, "magnetic_order": "none"}, "notes_on_the_results": {"notes": ["It is zero, since the crystal has an inversion centre.", "The remaining notes are on the crystal's structure and ground state.", "Its volume ends 7% smaller than in the measured structure from which it began. The calculation leaves out thermal and zero-point expansion.", "The crystal's relaxation began in space group Pc with 36 atoms in the primitive cell, and ended within 0.03 Å of the higher symmetry of space group P2_1/c."]}}